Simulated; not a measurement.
{"formula": "BaSr3Ir", "space_group": "Cmc2_1", "property": "magnetic ground state among collinear orders", "method": {"name": "r²SCAN+rVV10", "program": "dft", "known_error": "On metals with no moment on V to Ni or in an f shell in our tests, it told rightly whether a magnet has a net moment or is an antiferromagnet in 4 of 7, gave moments to 7 of 18 that have no magnetic order, and made weak magnets' moments several times too large. Its competing phases and elements may have used any of our builds. Put on one zero, their energies agreed within 0.13 meV per atom in nine of ten, but about one magnetic run in fifty ended in another state."}, "notes": ["The values with spin–orbit coupling rest on a further run, with no atom moved and the spins started along c. All the others leave it out."], "caution": "Some of these results are doubtful; see the notes after them.", "structure": {"cell": {"a": 8.526, "b": 15.024, "c": 7.113}, "sites": [["Ba", "4a", 0, 0.0872, 0], ["Sr", "4a", 0, 0.4101, 0.4315], ["Sr", "8b", 0.2462, 0.3248, 0.9637], ["Ir", "4a", 0, 0.244, 0.2102]], "relaxed_in": "r²SCAN+rVV10", "starting_structure": "a calculated one from the Open Quantum Materials Database"}, "values": {"magnetic_order": "ferromagnetic", "kind_of_order_is_decided_in_this_method": false, "net_moment_μB_per_formula_unit": 0.29, "magnetisation_T": 0.015, "spin_polarisation_at_fermi_level_percent": -2, "with_spin_orbit": {"net_spin_moment_μB_per_formula_unit": 0.34}, "without_it_on_the_same_k_points": {"net_spin_moment_μB_per_formula_unit": 0.34}, "list_of_orders": [{"order": "parallel spins", "energy_meV_per_magnetic_atom": 0}, {"order": "no moments", "energy_meV_per_magnetic_atom": 14.5}]}, "ground_state": {"method": "r²SCAN+rVV10", "program": "dft", "energy_above_hull_meV_per_atom": 14}, "notes_on_the_results": {"notes": ["By their coarse meshes of k-points, the list's energies can be several meV off.", "The polarisation is averaged over about 0.1 eV, and is negative since it favours the minority spin.", "The magnetic order is undecided, since no order with opposed spins was tried. The values are for parallel spins. The moment lies between the atoms. DFT often gives a metal weak moments that the real one lacks, so this one's may not be real.", "This is the lowest state found from two collinear starts. The list's distances and energies, per Ir, are from rougher runs with fewer k-points, on the structure relaxed from parallel spins. With the two compared states relaxed and with the full k-points, the best other state lies 5.3 meV per Ir higher. Most of the moment lies outside the spheres of the atoms that count as magnetic, so these energies aren't couplings between those atoms' spins."]}}